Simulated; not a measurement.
{"formula": "RbVF4·2H2O", "space_group": "C2/c", "property": "shifts of the vibrations at Γ with pressure", "method": {"name": "harmonic modes at Γ, from force constants by displacements in r²SCAN+U, in cells with 2% less and more volume, with the shape and atoms relaxed, in the same magnetic order", "program": "The DFT code, with our own scripts for the modes and their slopes", "known_error": "We haven't tested a magnet's slopes against measurement, but in 14 insulators without moments, half of 62 measured slopes, all under 10 cm⁻¹ per GPa, were met within 0.4."}, "notes": ["A Grüneisen parameter is −d ln ν/d ln V, and a slope is that times the frequency over the bulk modulus, both at zero pressure and 0 K.", "Under 50 cm⁻¹ neither a Grüneisen parameter nor a slope counts as a value, since a small error in the forces can change them much.", "In our tests, two codes' Grüneisen parameters differed by up to 0.15 for lines above 170 cm⁻¹, and mostly by up to 0.4 for those from 90 to 150, and none under 90 was compared. For a line near 90 cm⁻¹ that pressure softens fast, they were −5.9 and −4.4.", "Polar modes are taken at their transverse frequencies.", "The cell's angles change too, so the axes' changes needn't add up to the volume's.", "The remaining notes are on the crystal's structure and ground state.", "In our tests on five chlorides and bromides, the gap in r²SCAN with a U was up to 1.5 eV too narrow. We have tested no fluoride, whose gap may be several eV too narrow.", "r²SCAN+U can choose the wrong magnetic order, or give one to a crystal that really has none."], "caution": "The crystal's structure or ground state is in some doubt; see the notes after the results.", "structure": {"cell": {"a": 11.961, "b": 6.289, "c": 9.123, "beta": 124.83}, "sites": [["Rb", "4e", 0, 0.2208, 0.25], ["V", "4c", 0.25, 0.25, 0], ["O", "8f", 0.1291, 0.3667, 0.7402], ["H", "8f", 0.0483, 0.2819, 0.6523], ["H", "8f", 0.177, 0.4063, 0.6846], ["F", "8f", 0.0905, 0.1613, 0.9846], ["F", "8f", 0.2388, 0.4733, 0.5787]], "relaxed_in": "r²SCAN+U (U = 1 eV on V)", "starting_structure": "a measured one from the Crystallography Open Database"}, "values": {"highest_mode_slope_cm-1_per_GPa": -11.9, "highest_mode_gruneisen_parameter": -0.08, "least_gruneisen_parameter_of_modes_from_50_cm-1": -0.23, "modes": [{"frequency_cm-1": 35, "symmetry": "Bg", "allowed_in": "Raman", "gruneisen_parameter": null, "slope_cm-1_per_GPa": null, "kinetic_energy_and_motion": "Rb 62%, F 31%"}, {"frequency_cm-1": 55, "symmetry": "Bu", "allowed_in": "infrared", "gruneisen_parameter": 4.7, "slope_cm-1_per_GPa": 11.1, "kinetic_energy_and_motion": "Rb 57%, F 20%"}, {"frequency_cm-1": 64, "symmetry": "Bg", "allowed_in": "Raman", "gruneisen_parameter": 4.5, "slope_cm-1_per_GPa": 12.5, "kinetic_energy_and_motion": "Rb 88%"}, {"frequency_cm-1": 69, "symmetry": "Ag", "allowed_in": "Raman", "gruneisen_parameter": 2.2, "slope_cm-1_per_GPa": 6.5, "kinetic_energy_and_motion": "Rb 52%, F 28%, O 18%"}, {"frequency_cm-1": 77, "symmetry": "Bu", "allowed_in": "infrared", "gruneisen_parameter": 2.5, "slope_cm-1_per_GPa": 8.1, "kinetic_energy_and_motion": "F 41%, Rb 28%, V 22%"}, {"frequency_cm-1": 89, "symmetry": "Ag", "allowed_in": "Raman", "gruneisen_parameter": 1.5, "slope_cm-1_per_GPa": 5.8, "kinetic_energy_and_motion": "F 52%, Rb 35%"}, {"frequency_cm-1": 97, "symmetry": "Au", "allowed_in": "infrared", "gruneisen_parameter": 2.6, "slope_cm-1_per_GPa": 11.1, "kinetic_energy_and_motion": "Rb 53%, F 27%"}, {"frequency_cm-1": 99, "symmetry": "Bu", "allowed_in": "infrared", "gruneisen_parameter": 1.0, "slope_cm-1_per_GPa": 4.1, "kinetic_energy_and_motion": "Rb 45%, F 31%, V 17%"}, {"frequency_cm-1": 104, "symmetry": "Bg", "allowed_in": "Raman", "gruneisen_parameter": 1.1, "slope_cm-1_per_GPa": 4.9, "kinetic_energy_and_motion": "F 60%, Rb 33%"}, {"frequency_cm-1": 115, "symmetry": "Ag", "allowed_in": "Raman", "gruneisen_parameter": 1.3, "slope_cm-1_per_GPa": 6.6, "kinetic_energy_and_motion": "F 66%, O 22%"}, {"frequency_cm-1": 121, "symmetry": "Bg", "allowed_in": "Raman", "gruneisen_parameter": 0.6, "slope_cm-1_per_GPa": 3.2, "kinetic_energy_and_motion": "F 54%, O 29%"}, {"frequency_cm-1": 125, "symmetry": "Au", "allowed_in": "infrared", "gruneisen_parameter": 0.7, "slope_cm-1_per_GPa": 3.8, "kinetic_energy_and_motion": "F 60%, V 31%"}, {"frequency_cm-1": 136, "symmetry": "Ag", "allowed_in": "Raman", "gruneisen_parameter": 1.1, "slope_cm-1_per_GPa": 6.7, "kinetic_energy_and_motion": "F 85%"}, {"frequency_cm-1": 139, "symmetry": "Au", "allowed_in": "infrared", "gruneisen_parameter": 0.8, "slope_cm-1_per_GPa": 5.0, "kinetic_energy_and_motion": "F 50%, V 34%"}, {"frequency_cm-1": 169, "symmetry": "Au", "allowed_in": "infrared", "gruneisen_parameter": 0.2, "slope_cm-1_per_GPa": 1.6, "kinetic_energy_and_motion": "F 78%, O 18%"}, {"frequency_cm-1": 175, "symmetry": "Bu", "allowed_in": "infrared", "gruneisen_parameter": 0.43, "slope_cm-1_per_GPa": 3.3, "kinetic_energy_and_motion": "O 47%, F 46%"}, {"frequency_cm-1": 189, "symmetry": "Au", "allowed_in": "infrared", "gruneisen_parameter": 0.29, "slope_cm-1_per_GPa": 2.3, "kinetic_energy_and_motion": "F 44%, O 40%"}, {"frequency_cm-1": 190, "symmetry": "Bg", "allowed_in": "Raman", "gruneisen_parameter": 0.87, "slope_cm-1_per_GPa": 7.1, "kinetic_energy_and_motion": "F 93%"}, {"frequency_cm-1": 193, "symmetry": "Bu", "allowed_in": "infrared", "gruneisen_parameter": 0.65, "slope_cm-1_per_GPa": 5.5, "kinetic_energy_and_motion": "F 89%"}, {"frequency_cm-1": 212, "symmetry": "Bg", "allowed_in": "Raman", "gruneisen_parameter": 0.48, "slope_cm-1_per_GPa": 4.4, "kinetic_energy_and_motion": "O 52%, F 42%; shifts H₂O groups"}, {"frequency_cm-1": 225, "symmetry": "Ag", "allowed_in": "Raman", "gruneisen_parameter": 0.45, "slope_cm-1_per_GPa": 4.3, "kinetic_energy_and_motion": "F 52%, O 42%"}, {"frequency_cm-1": 226, "symmetry": "Bu", "allowed_in": "infrared", "gruneisen_parameter": 0.01, "slope_cm-1_per_GPa": 0.1, "kinetic_energy_and_motion": "F 69%, V 15%"}, {"frequency_cm-1": 239, "symmetry": "Bu", "allowed_in": "infrared", "gruneisen_parameter": 0.26, "slope_cm-1_per_GPa": 2.7, "kinetic_energy_and_motion": "F 54%, O 22%, V 21%"}, {"frequency_cm-1": 241, "symmetry": "Au", "allowed_in": "infrared", "gruneisen_parameter": 0.21, "slope_cm-1_per_GPa": 2.2, "kinetic_energy_and_motion": "F 49%, O 26%, V 23%"}, {"frequency_cm-1": 255, "symmetry": "Au", "allowed_in": "infrared", "gruneisen_parameter": 0.38, "slope_cm-1_per_GPa": 4.2, "kinetic_energy_and_motion": "F 52%, O 28%, V 16%"}, {"frequency_cm-1": 274, "symmetry": "Bg", "allowed_in": "Raman", "gruneisen_parameter": 0.4, "slope_cm-1_per_GPa": 4.7, "kinetic_energy_and_motion": "F 69%, O 29%"}, {"frequency_cm-1": 275, "symmetry": "Au", "allowed_in": "infrared", "gruneisen_parameter": 0.59, "slope_cm-1_per_GPa": 7.0, "kinetic_energy_and_motion": "F 60%, O 24%"}, {"frequency_cm-1": 283, "symmetry": "Ag", "allowed_in": "Raman", "gruneisen_parameter": 0.37, "slope_cm-1_per_GPa": 4.5, "kinetic_energy_and_motion": "F 74%, O 25%"}, {"frequency_cm-1": 299, "symmetry": "Bg", "allowed_in": "Raman", "gruneisen_parameter": 1.25, "slope_cm-1_per_GPa": 16.1, "kinetic_energy_and_motion": "O 60%, F 31%; shifts H₂O groups"}, {"frequency_cm-1": 314, "symmetry": "Bu", "allowed_in": "infrared", "gruneisen_parameter": 0.9, "slope_cm-1_per_GPa": 12.3, "kinetic_energy_and_motion": "O 40%, F 35%, V 21%"}, {"frequency_cm-1": 317, "symmetry": "Ag", "allowed_in": "Raman", "gruneisen_parameter": 1.08, "slope_cm-1_per_GPa": 14.8, "kinetic_energy_and_motion": "O 59%, F 31%; shifts H₂O groups"}, {"frequency_cm-1": 325, "symmetry": "Bu", "allowed_in": "infrared", "gruneisen_parameter": 0.74, "slope_cm-1_per_GPa": 10.4, "kinetic_energy_and_motion": "F 44%, O 35%"}, {"frequency_cm-1": 326, "symmetry": "Au", "allowed_in": "infrared", "gruneisen_parameter": 1.03, "slope_cm-1_per_GPa": 14.6, "kinetic_energy_and_motion": "O 55%, F 30%; shifts H₂O groups"}, {"frequency_cm-1": 408, "symmetry": "Ag", "allowed_in": "Raman", "gruneisen_parameter": 0.61, "slope_cm-1_per_GPa": 10.8, "kinetic_energy_and_motion": "F 53%, O 43%"}, {"frequency_cm-1": 418, "symmetry": "Bg", "allowed_in": "Raman", "gruneisen_parameter": 0.41, "slope_cm-1_per_GPa": 7.4, "kinetic_energy_and_motion": "F 88%; stretches V–F"}, {"frequency_cm-1": 422, "symmetry": "Ag", "allowed_in": "Raman", "gruneisen_parameter": 0.49, "slope_cm-1_per_GPa": 8.9, "kinetic_energy_and_motion": "F 73%, O 24%; stretches V–F"}, {"frequency_cm-1": 429, "symmetry": "Bg", "allowed_in": "Raman", "gruneisen_parameter": 0.76, "slope_cm-1_per_GPa": 14.1, "kinetic_energy_and_motion": "O 71%, F 21%; shifts H₂O groups"}, {"frequency_cm-1": 468, "symmetry": "Bu", "allowed_in": "infrared", "gruneisen_parameter": 0.54, "slope_cm-1_per_GPa": 10.9, "kinetic_energy_and_motion": "O 47%, V 39%"}, {"frequency_cm-1": 479, "symmetry": "Au", "allowed_in": "infrared", "gruneisen_parameter": 0.47, "slope_cm-1_per_GPa": 9.8, "kinetic_energy_and_motion": "V 45%, F 30%, O 22%; stretches V–F"}, {"frequency_cm-1": 489, "symmetry": "Bu", "allowed_in": "infrared", "gruneisen_parameter": 0.17, "slope_cm-1_per_GPa": 3.5, "kinetic_energy_and_motion": "F 51%, V 46%; stretches V–F"}, {"frequency_cm-1": 498, "symmetry": "Au", "allowed_in": "infrared", "gruneisen_parameter": 0.14, "slope_cm-1_per_GPa": 3.0, "kinetic_energy_and_motion": "F 51%, V 46%; stretches V–F"}, {"frequency_cm-1": 514, "symmetry": "Bu", "allowed_in": "infrared", "gruneisen_parameter": 0.38, "slope_cm-1_per_GPa": 8.4, "kinetic_energy_and_motion": "F 47%, V 40%; stretches V–F"}, {"frequency_cm-1": 526, "symmetry": "Ag", "allowed_in": "Raman", "gruneisen_parameter": 0.35, "slope_cm-1_per_GPa": 7.9, "kinetic_energy_and_motion": "F 82%, O 16%; stretches V–F"}, {"frequency_cm-1": 527, "symmetry": "Bg", "allowed_in": "Raman", "gruneisen_parameter": 0.25, "slope_cm-1_per_GPa": 5.7, "kinetic_energy_and_motion": "F 98%; stretches V–F"}, {"frequency_cm-1": 532, "symmetry": "Au", "allowed_in": "infrared", "gruneisen_parameter": 0.39, "slope_cm-1_per_GPa": 9.0, "kinetic_energy_and_motion": "F 35%, V 35%, O 27%; stretches V–F"}, {"frequency_cm-1": 711, "symmetry": "Bu", "allowed_in": "infrared", "gruneisen_parameter": 0.21, "slope_cm-1_per_GPa": 6.4, "kinetic_energy_and_motion": "H 96%; turns H₂O groups"}, {"frequency_cm-1": 716, "symmetry": "Bg", "allowed_in": "Raman", "gruneisen_parameter": 0.21, "slope_cm-1_per_GPa": 6.6, "kinetic_energy_and_motion": "H 95%; turns H₂O groups"}, {"frequency_cm-1": 756, "symmetry": "Ag", "allowed_in": "Raman", "gruneisen_parameter": 0.09, "slope_cm-1_per_GPa": 3.1, "kinetic_energy_and_motion": "H 96%; turns H₂O groups"}, {"frequency_cm-1": 763, "symmetry": "Au", "allowed_in": "infrared", "gruneisen_parameter": 0.15, "slope_cm-1_per_GPa": 4.8, "kinetic_energy_and_motion": "H 96%; turns H₂O groups"}, {"frequency_cm-1": 836, "symmetry": "Au", "allowed_in": "infrared", "gruneisen_parameter": 0.04, "slope_cm-1_per_GPa": 1.6, "kinetic_energy_and_motion": "H 93%; turns H₂O groups"}, {"frequency_cm-1": 853, "symmetry": "Bu", "allowed_in": "infrared", "gruneisen_parameter": 0.03, "slope_cm-1_per_GPa": 0.9, "kinetic_energy_and_motion": "H 93%; turns H₂O groups"}, {"frequency_cm-1": 861, "symmetry": "Ag", "allowed_in": "Raman", "gruneisen_parameter": 0.12, "slope_cm-1_per_GPa": 4.5, "kinetic_energy_and_motion": "H 93%; turns H₂O groups"}, {"frequency_cm-1": 885, "symmetry": "Bg", "allowed_in": "Raman", "gruneisen_parameter": 0.09, "slope_cm-1_per_GPa": 3.3, "kinetic_energy_and_motion": "H 93%; turns H₂O groups"}, {"frequency_cm-1": 905, "symmetry": "Ag", "allowed_in": "Raman", "gruneisen_parameter": 0.18, "slope_cm-1_per_GPa": 6.9, "kinetic_energy_and_motion": "H 98%; turns H₂O groups"}, {"frequency_cm-1": 905, "symmetry": "Bg", "allowed_in": "Raman", "gruneisen_parameter": 0.17, "slope_cm-1_per_GPa": 6.6, "kinetic_energy_and_motion": "H 98%; turns H₂O groups"}, {"frequency_cm-1": 931, "symmetry": "Au", "allowed_in": "infrared", "gruneisen_parameter": 0.19, "slope_cm-1_per_GPa": 7.8, "kinetic_energy_and_motion": "H 96%; turns H₂O groups"}, {"frequency_cm-1": 937, "symmetry": "Bu", "allowed_in": "infrared", "gruneisen_parameter": 0.2, "slope_cm-1_per_GPa": 8.3, "kinetic_energy_and_motion": "H 95%; turns H₂O groups"}, {"frequency_cm-1": 1664, "symmetry": "Bu", "allowed_in": "infrared", "gruneisen_parameter": 0.01, "slope_cm-1_per_GPa": 0.5, "kinetic_energy_and_motion": "H 94%; bends H₂O groups"}, {"frequency_cm-1": 1670, "symmetry": "Bg", "allowed_in": "Raman", "gruneisen_parameter": -0.01, "slope_cm-1_per_GPa": -0.4, "kinetic_energy_and_motion": "H 94%; bends H₂O groups"}, {"frequency_cm-1": 1680, "symmetry": "Au", "allowed_in": "infrared", "gruneisen_parameter": 0.0, "slope_cm-1_per_GPa": 0.3, "kinetic_energy_and_motion": "H 94%; bends H₂O groups"}, {"frequency_cm-1": 1684, "symmetry": "Ag", "allowed_in": "Raman", "gruneisen_parameter": 0.0, "slope_cm-1_per_GPa": -0.3, "kinetic_energy_and_motion": "H 94%; bends H₂O groups"}, {"frequency_cm-1": 3231, "symmetry": "Ag", "allowed_in": "Raman", "gruneisen_parameter": -0.22, "slope_cm-1_per_GPa": -30.9, "kinetic_energy_and_motion": "H 94%; stretches O–H"}, {"frequency_cm-1": 3234, "symmetry": "Bu", "allowed_in": "infrared", "gruneisen_parameter": -0.23, "slope_cm-1_per_GPa": -31.9, "kinetic_energy_and_motion": "H 94%; stretches O–H"}, {"frequency_cm-1": 3236, "symmetry": "Au", "allowed_in": "infrared", "gruneisen_parameter": -0.22, "slope_cm-1_per_GPa": -31.0, "kinetic_energy_and_motion": "H 93%; stretches O–H"}, {"frequency_cm-1": 3245, "symmetry": "Bg", "allowed_in": "Raman", "gruneisen_parameter": -0.19, "slope_cm-1_per_GPa": -27.0, "kinetic_energy_and_motion": "H 92%; stretches O–H antisymmetrically"}, {"frequency_cm-1": 3259, "symmetry": "Ag", "allowed_in": "Raman", "gruneisen_parameter": -0.09, "slope_cm-1_per_GPa": -12.1, "kinetic_energy_and_motion": "H 94%; stretches O–H"}, {"frequency_cm-1": 3259, "symmetry": "Bu", "allowed_in": "infrared", "gruneisen_parameter": -0.09, "slope_cm-1_per_GPa": -12.4, "kinetic_energy_and_motion": "H 94%; stretches O–H"}, {"frequency_cm-1": 3269, "symmetry": "Au", "allowed_in": "infrared", "gruneisen_parameter": -0.08, "slope_cm-1_per_GPa": -11.0, "kinetic_energy_and_motion": "H 94%; stretches O–H"}, {"frequency_cm-1": 3322, "symmetry": "Bg", "allowed_in": "Raman", "gruneisen_parameter": -0.08, "slope_cm-1_per_GPa": -11.9, "kinetic_energy_and_motion": "H 96%; stretches O–H symmetrically"}], "bulk_modulus_GPa": 23, "percent_change_of_axes_for_1_percent_of_volume": {"a": 0.08, "b": 0.52, "c": 0.39}}, "ground_state": {"method": "r²SCAN+U", "program": "dft", "energy_above_hull_meV_per_atom": 0, "magnetic_order": "ferromagnetic", "kind_of_order_is_decided_in_this_method": false}, "notes_on_the_results": {"notes": ["A separate calculation of its harmonic spectrum, by frozen waves, found no imaginary mode at its own wavevectors.", "The remaining notes are on the crystal's structure and ground state.", "The magnetic order is undecided, since the lowest states are too close to rank with confidence."]}, "run_times": {"this_property": ["r²SCAN+U relaxation in a fixed cell, 7 runs (24 atoms, 144 k-points, spin-polarised): from 25 s (1 step) to 73 s (5 steps) on 16 vCPUs (AMD EPYC), summing to 5.3 min.", "r²SCAN+U finite-difference Γ-point phonons with their ground state, 3 runs (24 atoms, 60 k-points, spin-polarised): 12 to 24 min each on 16 vCPUs (Intel Xeon), summing to 53 min.", "Together these used 16 vCPU-hours."]}}